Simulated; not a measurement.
{"material": "Pt₃Sn(111) on IrO₂(100) (rutile structure)", "family": "metal films on ceramics with which they would react", "design": {"metal": "Pt3Sn(111)", "substrate": "IrO2(100)"}, "interface": "Pt₃Sn(111) on IrO₂(100) (rutile structure)", "metal_structure": "L1₂", "model": "A clean film on a clean face, at 0 K. It is strained to a common cell with at least six of its atoms to a layer, and never to a smaller one or a multiple of that, even where the two lattices match, so it usually meets the face at many different sites. The work of adhesion is the work to part them, or twice the metal's surface energy if that is less. The contact angle follows from it by the Young–Dupré equation.", "method": "r²SCAN+rVV10 with PAW at 450 eV, in the DFT code. The learned potential PET-MAD searched for the face's reconstruction and the film's placing, and DFT relaxed the lowest that it found, with the ceramic's lower half held and the film's outer layers rigid. There is no dipole correction. Each material's crystal and surface energy, and an insulator's band edges, were calculated once beforehand, and aren't among this design's timed runs.", "check_against_measurements": {"summary": "This method failed its check. On 45 pairs that would react, changes in the work of adhesion were 1.3 J/m² from those of liquid drops, mostly read at second hand, where 0.45 was allowed and predicting none gives 0.94. Under half of the large changes had the right sign. The drops' works were divided by 0.78, for temperature. A real drop lies on the products of its reaction, while this film lies on the unreacted crystal. The angle was not scored, and the height and any barrier are unchecked.", "properties": {}}, "known_limit": "There is no Hubbard U, and no spin unless the metal is a magnet, so the oxide's metal ions at the cut face may be poorly described.", "warnings": ["The film is perfectly ordered, and none of its elements is let gather at a face. Its contact angle is only formal."], "caution": "Some of these results are doubtful; see the notes after them.", "work_of_adhesion_J_per_m2": 2.25, "work_to_part_J_per_m2": 2.25, "work_to_part_before_sides_relax_J_per_m2": 3.22, "work_to_part_by_PET_MAD_J_per_m2": 1.38, "given_back_as_sides_relax_J_per_m2": {"film": 0.45, "ceramic": 0.51}, "contact_angle_degrees": 71, "metal_surface_energy_J_per_m2": 1.71, "ceramic_surface_energy_mean_of_both_faces_J_per_m2": 2.69, "first_layer_above_highest_ceramic_atom_angstrom": 1.69, "first_layer_to_nearest_ceramic_atom": {"Pt–O": {"least_angstrom": 2.02, "mean_angstrom": 2.64, "film_atoms": 15, "film_atoms_near_the_least": 6, "near_means_within_angstrom": 0.35}, "Pt–Ir": {"least_angstrom": 2.59, "mean_angstrom": 2.91, "film_atoms": 15, "film_atoms_near_the_least": 9, "near_means_within_angstrom": 0.35}, "Sn–O": {"least_angstrom": 2.02, "mean_angstrom": 2.24, "film_atoms": 5, "film_atoms_near_the_least": 4, "near_means_within_angstrom": 0.35}, "Sn–Ir": {"least_angstrom": 2.63, "mean_angstrom": 3.23, "film_atoms": 5, "film_atoms_near_the_least": 1, "near_means_within_angstrom": 0.35}}, "in_the_top_angstrom_of_a_cell_of_the_bare_face": "1 O and 1 Ir", "area_angstrom2": 141.3, "film_principal_strains": [0.0546, -0.0375], "angle_as_laid_between_film_shortest_in_plane_bond_and_face_shortest_repeat_degrees": 17.5, "k_mesh": [3, 2, 1], "crystals": ["IrO₂ is indexed in P42/mnm, with a = 4.473 Å, c = 3.159 Å, as DFT relaxed it. It started from the Crystallography Open Database's entry 2101854, which PET-MAD relaxed first.", "Pt₃Sn is indexed in Pm-3m, with a = 4.010 Å, as DFT relaxed it. It started from the Crystallography Open Database's entry 1523555, which PET-MAD relaxed first."], "structure_relaxed_by_PET_MAD": {"cell_angstrom": [[-8.946, 3.159, 0.0], [-8.946, -12.636, 0.0], [0.0, 0.0, 28.326]], "elements": ["O", "O", "O", "O", "O", "O", "O", "O", "O", "O", "Ir", "Ir", "Ir", "Ir", "Ir", "Ir", "Ir", "Ir", "Ir", "Ir", "O", "O", "O", "O", "O", "O", "O", "O", "O", "O", "O", "O", "O", "O", "O", "O", "O", "O", "O", "O", "Ir", "Ir", "Ir", "Ir", "Ir", "Ir", "Ir", "Ir", "Ir", "Ir", "O", "O", "O", "O", "O", "O", "O", "O", "O", "O", "O", "O", "O", "O", "O", "O", "O", "O", "O", "O", "Ir", "Ir", "Ir", "Ir", "Ir", "Ir", "Ir", "Ir", "Ir", "Ir", "O", "O", "O", "O", "O", "O", "O", "O", "O", "O", "O", "O", "O", "O", "O", "O", "O", "O", "O", "O", "Ir", "Ir", "Ir", "Ir", "Ir", "Ir", "Ir", "Ir", "Ir", "Ir", "O", "O", "O", "O", "O", "O", "O", "O", "O", "O", "Pt", "Pt", "Pt", "Pt", "Pt", "Pt", "Pt", "Pt", "Pt", "Pt", "Pt", "Pt", "Pt", "Pt", "Pt", "Sn", "Sn", "Sn", "Sn", "Sn", "Pt", "Pt", "Pt", "Pt", "Pt", "Pt", "Pt", "Pt", "Pt", "Pt", "Pt", "Pt", "Pt", "Pt", "Pt", "Sn", "Sn", "Sn", "Sn", "Sn", "Pt", "Pt", "Pt", "Pt", "Pt", "Pt", "Pt", "Pt", "Pt", "Pt", "Pt", "Pt", "Pt", "Pt", "Pt", "Sn", "Sn", "Sn", "Sn", "Sn", "Pt", "Pt", "Pt", "Pt", "Pt", "Pt", "Pt", "Pt", "Pt", "Pt", "Pt", "Pt", "Pt", "Pt", "Pt", "Sn", "Sn", "Sn", "Sn", "Sn"], "positions_angstrom": [[-11.896, -9.48, 5.5], [-16.369, -9.48, 5.5], [-7.423, -6.321, 5.5], [-11.896, -6.321, 5.5], [-7.423, -9.48, 5.5], [-7.423, -3.162, 5.5], [-11.896, -3.162, 5.5], [-2.95, -0.003, 5.5], [-7.423, -0.003, 5.5], [-2.95, -3.162, 5.5], [-11.215, -7.901, 6.424], [-15.688, -7.901, 6.424], [-6.742, -4.742, 6.424], [-11.215, -4.742, 6.424], [-6.742, -7.901, 6.424], [-6.742, -1.583, 6.424], [-11.215, -1.583, 6.424], [-11.215, -11.06, 6.424], [-6.742, 1.576, 6.424], [-2.269, -1.583, 6.424], [-10.27, -9.48, 7.242], [-14.744, -9.48, 7.242], [-5.797, -6.321, 7.242], [-10.27, -6.321, 7.242], [-14.744, -6.321, 7.242], [-5.797, -3.162, 7.242], [-10.27, -3.162, 7.242], [-1.324, -0.002, 7.242], [-5.797, -0.002, 7.242], [-10.27, -0.002, 7.242], [-12.495, -7.899, 7.863], [-8.022, -11.058, 7.863], [-8.022, -4.739, 7.863], [-12.495, -4.739, 7.863], [-8.022, -7.899, 7.863], [-8.022, -1.58, 7.863], [-3.548, -4.739, 7.863], [-12.495, -11.058, 7.863], [-8.022, 1.579, 7.863], [-3.548, -1.58, 7.863], [-8.946, -9.478, 8.658], [-13.419, -9.478, 8.658], [-13.419, -3.16, 8.658], [-8.946, -6.319, 8.658], [-13.419, -6.319, 8.658], [-4.473, -3.16, 8.658], [-8.946, -3.16, 8.658], [-8.946, 3.159, 8.658], [-4.473, -0.0, 8.658], [-8.946, -0.0, 8.658], [-9.802, -7.898, 9.526], [-14.275, -7.898, 9.526], [-5.329, -4.739, 9.526], [-9.802, -4.739, 9.526], [-14.275, -4.739, 9.526], [-5.329, -1.58, 9.526], [-9.802, -1.58, 9.526], [-9.802, -11.057, 9.526], [-5.329, 1.58, 9.526], [-9.802, 1.58, 9.526], [-12.076, -9.492, 10.11], [-16.558, -9.476, 10.109], [-7.612, -6.321, 10.097], [-12.074, -6.325, 10.094], [-7.617, -9.483, 10.108], [-7.603, -3.157, 10.092], [-12.074, -3.159, 10.093], [-3.128, 0.007, 10.11], [-7.614, 0.004, 10.109], [-3.13, -3.149, 10.091], [-11.167, -7.909, 10.938], [-15.651, -7.896, 10.96], [-6.699, -4.739, 10.924], [-11.163, -4.738, 10.927], [-6.703, -7.899, 10.932], [-6.694, -1.577, 10.934], [-11.164, -1.568, 10.923], [-11.156, -11.064, 10.974], [-6.696, 1.586, 10.943], [-2.218, -1.569, 10.949], [-10.219, -9.489, 11.726], [-14.697, -9.486, 11.689], [-5.735, -6.322, 11.641], [-10.222, -6.33, 11.648], [-14.684, -6.306, 11.648], [-5.74, -3.158, 11.646], [-10.217, -3.144, 11.663], [-1.272, 0.002, 11.74], [-5.756, 0.008, 11.703], [-10.249, 0.004, 11.672], [-12.455, -7.902, 12.419], [-7.962, -11.048, 12.505], [-7.994, -4.743, 12.4], [-12.416, -4.731, 12.431], [-7.975, -7.901, 12.441], [-7.958, -1.595, 12.427], [-3.474, -4.722, 12.418], [-12.415, -11.079, 12.514], [-7.961, 1.598, 12.44], [-3.506, -1.584, 12.44], [-8.914, -9.452, 13.273], [-13.394, -9.482, 13.208], [-4.426, -6.307, 13.163], [-8.943, -6.318, 13.173], [-13.388, -6.302, 13.178], [-4.458, -3.164, 13.173], [-8.931, -3.165, 13.185], [0.078, -0.016, 13.303], [-4.466, -0.038, 13.246], [-8.899, -0.0, 13.17], [-10.004, -7.875, 13.853], [-14.5, -7.868, 13.732], [-5.551, -4.75, 13.727], [-10.049, -4.751, 13.737], [-14.413, -4.696, 13.804], [-5.57, -1.636, 13.833], [-9.873, -1.565, 13.912], [-9.855, -11.054, 14.039], [-5.409, 1.56, 13.975], [-9.903, 1.552, 13.916], [-16.99, -5.888, 15.724], [-21.638, -3.136, 15.704], [-26.154, -12.934, 15.724], [-21.47, -12.744, 15.613], [-23.287, -7.986, 16.058], [-19.074, -11.222, 15.977], [-21.606, -5.868, 15.642], [-16.975, -3.166, 15.6], [-30.374, -12.462, 15.651], [-23.847, -11.291, 15.857], [-25.744, -6.485, 15.763], [-19.344, -4.498, 15.847], [-14.696, -4.544, 15.794], [-28.155, -11.025, 15.907], [-21.508, -9.999, 15.672], [-19.999, -7.917, 15.69], [-15.12, -7.673, 15.689], [-19.456, -1.682, 15.749], [-23.814, -14.159, 15.736], [-25.605, -9.288, 15.516], [-21.015, -6.127, 18.285], [-15.694, -4.882, 18.236], [-28.204, -13.129, 18.169], [-22.816, -11.888, 18.241], [-17.509, -10.572, 18.249], [-21.936, -8.955, 18.252], [-16.608, -7.706, 18.125], [-20.131, -3.292, 18.184], [-23.694, -14.671, 18.29], [-27.331, -10.183, 18.254], [-19.264, -8.28, 18.17], [-22.859, -3.998, 18.146], [-17.446, -2.606, 18.252], [-21.004, -14.092, 18.144], [-24.659, -9.604, 18.065], [-23.787, -6.711, 18.286], [-18.351, -5.5, 18.17], [-13.036, -4.283, 18.117], [-25.524, -12.322, 18.237], [-20.245, -11.15, 18.276], [-20.376, -9.551, 20.511], [-23.955, -5.128, 20.511], [-18.587, -3.864, 20.511], [-22.166, -15.237, 20.511], [-25.744, -10.814, 20.511], [-19.482, -6.708, 20.511], [-14.114, -5.444, 20.511], [-26.639, -13.658, 20.511], [-21.271, -12.394, 20.511], [-24.849, -7.971, 20.511], [-22.166, -7.339, 20.511], [-16.798, -6.076, 20.511], [-20.376, -1.653, 20.511], [-23.955, -13.026, 20.511], [-18.587, -11.762, 20.511], [-17.692, -8.919, 20.511], [-21.271, -4.496, 20.511], [-15.903, -3.232, 20.511], [-28.428, -11.446, 20.511], [-23.06, -10.183, 20.511], [-17.99, -7.234, 22.826], [-21.569, -2.811, 22.826], [-25.148, -14.184, 22.826], [-19.78, -12.921, 22.826], [-23.358, -8.498, 22.826], [-18.885, -10.077, 22.826], [-22.464, -5.655, 22.826], [-17.096, -4.391, 22.826], [-29.621, -12.605, 22.826], [-24.253, -11.341, 22.826], [-25.148, -6.286, 22.826], [-19.78, -5.023, 22.826], [-14.412, -3.759, 22.826], [-26.937, -11.973, 22.826], [-21.569, -10.709, 22.826], [-20.674, -7.866, 22.826], [-15.307, -6.602, 22.826], [-18.885, -2.18, 22.826], [-22.464, -13.552, 22.826], [-26.042, -9.13, 22.826]]}, "structure_relaxed_by_DFT": {"cell_angstrom": [[-8.946, 3.159, 0.0], [-8.946, -12.636, 0.0], [0.0, 0.0, 28.326]], "elements": ["O", "O", "O", "O", "O", "O", "O", "O", "O", "O", "Ir", "Ir", "Ir", "Ir", "Ir", "Ir", "Ir", "Ir", "Ir", "Ir", "O", "O", "O", "O", "O", "O", "O", "O", "O", "O", "O", "O", "O", "O", "O", "O", "O", "O", "O", "O", "Ir", "Ir", "Ir", "Ir", "Ir", "Ir", "Ir", "Ir", "Ir", "Ir", "O", "O", "O", "O", "O", "O", "O", "O", "O", "O", "O", "O", "O", "O", "O", "O", "O", "O", "O", "O", "Ir", "Ir", "Ir", "Ir", "Ir", "Ir", "Ir", "Ir", "Ir", "Ir", "O", "O", "O", "O", "O", "O", "O", "O", "O", "O", "O", "O", "O", "O", "O", "O", "O", "O", "O", "O", "Ir", "Ir", "Ir", "Ir", "Ir", "Ir", "Ir", "Ir", "Ir", "Ir", "O", "O", "O", "O", "O", "O", "O", "O", "O", "O", "Pt", "Pt", "Pt", "Pt", "Pt", "Pt", "Pt", "Pt", "Pt", "Pt", "Pt", "Pt", "Pt", "Pt", "Pt", "Sn", "Sn", "Sn", "Sn", "Sn", "Pt", "Pt", "Pt", "Pt", "Pt", "Pt", "Pt", "Pt", "Pt", "Pt", "Pt", "Pt", "Pt", "Pt", "Pt", "Sn", "Sn", "Sn", "Sn", "Sn", "Pt", "Pt", "Pt", "Pt", "Pt", "Pt", "Pt", "Pt", "Pt", "Pt", "Pt", "Pt", "Pt", "Pt", "Pt", "Sn", "Sn", "Sn", "Sn", "Sn", "Pt", "Pt", "Pt", "Pt", "Pt", "Pt", "Pt", "Pt", "Pt", "Pt", "Pt", "Pt", "Pt", "Pt", "Pt", "Sn", "Sn", "Sn", "Sn", "Sn"], "positions_angstrom": [[-11.896, -9.48, 5.5], [-16.369, -9.48, 5.5], [-7.423, -6.321, 5.5], [-11.896, -6.321, 5.5], [-7.423, -9.48, 5.5], [-7.423, -3.162, 5.5], [-11.896, -3.162, 5.5], [-2.95, -0.003, 5.5], [-7.423, -0.003, 5.5], [-2.95, -3.162, 5.5], [-11.215, -7.901, 6.424], [-15.688, -7.901, 6.424], [-6.742, -4.742, 6.424], [-11.215, -4.742, 6.424], [-6.742, -7.901, 6.424], [-6.742, -1.583, 6.424], [-11.215, -1.583, 6.424], [-11.215, -11.06, 6.424], [-6.742, 1.576, 6.424], [-2.269, -1.583, 6.424], [-10.27, -9.48, 7.242], [-14.744, -9.48, 7.242], [-5.797, -6.321, 7.242], [-10.27, -6.321, 7.242], [-14.744, -6.321, 7.242], [-5.797, -3.162, 7.242], [-10.27, -3.162, 7.242], [-1.324, -0.002, 7.242], [-5.797, -0.002, 7.242], [-10.27, -0.002, 7.242], [-12.495, -7.899, 7.863], [-8.022, -11.058, 7.863], [-8.022, -4.739, 7.863], [-12.495, -4.739, 7.863], [-8.022, -7.899, 7.863], [-8.022, -1.58, 7.863], [-3.548, -4.739, 7.863], [-12.495, -11.058, 7.863], [-8.022, 1.579, 7.863], [-3.548, -1.58, 7.863], [-8.946, -9.478, 8.658], [-13.419, -9.478, 8.658], [-13.419, -3.16, 8.658], [-8.946, -6.319, 8.658], [-13.419, -6.319, 8.658], [-4.473, -3.16, 8.658], [-8.946, -3.16, 8.658], [-8.946, 3.159, 8.658], [-4.473, -0.0, 8.658], [-8.946, -0.0, 8.658], [-9.802, -7.898, 9.526], [-14.275, -7.898, 9.526], [-5.329, -4.739, 9.526], [-9.802, -4.739, 9.526], [-14.275, -4.739, 9.526], [-5.329, -1.58, 9.526], [-9.802, -1.58, 9.526], [-9.802, -11.057, 9.526], [-5.329, 1.58, 9.526], [-9.802, 1.58, 9.526], [-12.063, -9.491, 10.109], [-16.542, -9.468, 10.105], [-7.595, -6.318, 10.094], [-12.065, -6.324, 10.097], [-7.6, -9.478, 10.108], [-7.587, -3.154, 10.086], [-12.063, -3.158, 10.095], [-3.111, 0.01, 10.106], [-7.593, 0.008, 10.096], [-3.117, -3.144, 10.088], [-11.164, -7.91, 10.931], [-15.647, -7.89, 10.947], [-6.692, -4.737, 10.912], [-11.164, -4.738, 10.921], [-6.695, -7.896, 10.924], [-6.689, -1.573, 10.913], [-11.168, -1.565, 10.916], [-11.15, -11.064, 10.96], [-6.691, 1.59, 10.926], [-2.215, -1.568, 10.933], [-10.221, -9.492, 11.715], [-14.701, -9.485, 11.675], [-5.744, -6.319, 11.64], [-10.233, -6.329, 11.642], [-14.688, -6.3, 11.654], [-5.752, -3.154, 11.635], [-10.216, -3.136, 11.644], [-1.27, 0.002, 11.726], [-5.753, 0.017, 11.673], [-10.254, 0.008, 11.664], [-12.439, -7.898, 12.396], [-7.935, -11.034, 12.468], [-7.978, -4.731, 12.362], [-12.398, -4.728, 12.414], [-7.953, -7.886, 12.409], [-7.934, -1.574, 12.389], [-3.474, -4.719, 12.384], [-12.394, -11.075, 12.468], [-7.936, 1.599, 12.404], [-3.481, -1.581, 12.398], [-8.877, -9.432, 13.233], [-13.373, -9.485, 13.157], [-4.404, -6.306, 13.129], [-8.913, -6.306, 13.118], [-13.361, -6.3, 13.147], [-4.433, -3.155, 13.119], [-8.899, -3.148, 13.129], [0.127, 0.001, 13.258], [-4.439, -0.037, 13.181], [-8.865, 0.01, 13.132], [-9.992, -7.864, 13.778], [-14.488, -7.869, 13.66], [-5.548, -4.743, 13.652], [-10.036, -4.735, 13.638], [-14.391, -4.692, 13.776], [-5.552, -1.62, 13.744], [-9.873, -1.561, 13.837], [-9.809, -11.048, 14.009], [-5.414, 1.552, 13.902], [-9.89, 1.584, 13.854], [-16.978, -5.802, 15.709], [-21.696, -3.181, 15.735], [-26.248, -12.863, 15.715], [-21.458, -12.704, 15.572], [-23.282, -8.102, 15.955], [-19.018, -11.046, 15.904], [-21.632, -5.964, 15.632], [-17.055, -3.12, 15.607], [-30.388, -12.366, 15.651], [-23.82, -11.278, 15.778], [-25.654, -6.579, 15.747], [-19.377, -4.522, 15.758], [-14.695, -4.467, 15.761], [-28.165, -10.956, 15.839], [-21.493, -10.008, 15.63], [-19.945, -7.949, 15.649], [-15.18, -7.66, 15.571], [-19.562, -1.664, 15.584], [-23.879, -14.099, 15.622], [-25.723, -9.428, 15.551], [-21.006, -6.157, 18.229], [-15.686, -4.995, 18.172], [-28.188, -13.225, 18.075], [-22.828, -11.941, 18.164], [-17.502, -10.648, 18.197], [-21.903, -9.005, 18.197], [-16.575, -7.762, 18.064], [-20.109, -3.333, 18.112], [-23.631, -14.738, 18.173], [-27.261, -10.27, 18.203], [-19.235, -8.303, 18.138], [-22.843, -4.061, 18.104], [-17.396, -2.69, 18.24], [-20.959, -14.101, 18.07], [-24.601, -9.658, 18.04], [-23.76, -6.768, 18.176], [-18.351, -5.557, 18.1], [-13.017, -4.347, 18.053], [-25.504, -12.439, 18.216], [-20.227, -11.258, 18.197], [-20.384, -9.589, 20.449], [-23.963, -5.166, 20.449], [-18.595, -3.902, 20.449], [-22.173, -15.275, 20.449], [-25.752, -10.852, 20.449], [-19.489, -6.745, 20.449], [-14.122, -5.482, 20.449], [-26.646, -13.695, 20.449], [-21.279, -12.432, 20.449], [-24.857, -8.009, 20.449], [-22.173, -7.377, 20.449], [-16.806, -6.114, 20.449], [-20.384, -1.691, 20.449], [-23.963, -13.064, 20.449], [-18.595, -11.8, 20.449], [-17.7, -8.957, 20.449], [-21.279, -4.534, 20.449], [-15.911, -3.27, 20.449], [-28.436, -11.484, 20.449], [-23.068, -10.22, 20.449], [-17.998, -7.272, 22.764], [-21.577, -2.849, 22.764], [-25.156, -14.222, 22.764], [-19.788, -12.958, 22.764], [-23.366, -8.536, 22.764], [-18.893, -10.115, 22.764], [-22.472, -5.692, 22.764], [-17.104, -4.429, 22.764], [-29.629, -12.642, 22.764], [-24.261, -11.379, 22.764], [-25.156, -6.324, 22.764], [-19.788, -5.06, 22.764], [-14.42, -3.797, 22.764], [-26.945, -12.01, 22.764], [-21.577, -10.747, 22.764], [-20.682, -7.904, 22.764], [-15.314, -6.64, 22.764], [-18.893, -2.217, 22.764], [-22.472, -13.59, 22.764], [-26.05, -9.167, 22.764]]}, "notes_on_the_results": {"warnings": ["The first layer's atoms have moved sideways against one another by 1.0 Å in rms, so that layer has turned or rearranged under the rest of the film, and the results are for that structure. In PET-MAD this placing takes 1.38 J/m² to part, against a median of 1.30 for all 16.", "Relaxed from where they part, the two sides would give 2.53 J/m². The work to part is less, since a side lies lower when it's relaxed as it was first made.", "By PET-MAD's energies of known phases, these two would react, by 0.17 eV an atom. This is their contact before any new phase has grown."]}, "run_times": ["search of a film's placings with PET-MAD (200 atoms): 290 s on 16 vCPUs (AMD EPYC).", "r²SCAN+rVV10 relaxation of a slab, 5 runs (80 to 200 atoms): 223 to 2,090 s each on 16 vCPUs (AMD EPYC, Intel Xeon)."]}